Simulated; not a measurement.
{"formula": "Li2BaMnV2O8", "space_group": "P-3", "property": "relaxed structure and formation energy", "method": {"name": "r²SCAN+U (U = 1.7 eV on Mn and 1 eV on V)", "program": "dft", "known_error": "On oxides and halides with a U in our tests, it missed measured formation enthalpies by 0.03 eV per atom and volumes by 1% on average. Its competing phases and elements may have used any of our builds. Put on one zero, their energies agreed within 0.13 meV per atom in nine of ten, but about one magnetic run in fifty ended in another state."}, "notes": ["A learned potential took the relaxation's first steps, and DFT finished it. No distortion of lower symmetry was looked for, except any that an order of spins or orbitals brings, so the crystal may be unstable against one.", "The hull is built from a list of measured and predicted phases of these elements, in the same method. Most of those were relaxed by a learned potential and then loosely by DFT, which in a few left the potential's cell as it was.", "The energies of the metals with a U, and of O₂, F₂ and Cl₂, each have a shift that is fitted to measured formation enthalpies.", "A label such as O1 counts that element's sites, in the structure's order.", "The formation energy is relative to bcc Li, bcc Ba, Mn's fitted energy, V's fitted energy and O₂'s fitted energy.", "Our list of phases has no other structure of this formula, so none was compared.", "Its gap is called direct or indirect in the zone of the magnetic cell, which is twice as large as the crystal's primitive cell and folds its bands.", "In our tests on oxides of divalent Mn or Ni, the gap in r²SCAN with a U was mostly too narrow, by up to 1.8 eV.", "r²SCAN+U can choose the wrong magnetic order, or give one to a crystal that really has none."], "caution": "Some of these results are doubtful; see the notes after them.", "values": {"formation_energy_eV_per_atom": -2.631, "energy_above_hull_meV_per_atom": 0, "band_gap_eV": 2.71, "gap_is_direct": true, "least_direct_gap_eV": 2.71, "density_g_per_cm3": 4.15, "volume_Å3_per_atom": 12.47, "magnetic_order": "antiferromagnetic", "kind_of_order_is_decided_in_this_method": false, "net_moment_μB_per_formula_unit": 0.0, "dimensions_of_bonding": 3, "is_polar": false, "nearest_neighbours_Å": {"V–O": 1.69, "Li–O": 1.96, "Mn–O": 2.17, "Ba–O": 2.86}, "neighbours": {"Li": "4 O (3 at 1.96 and 1 at 2.00 Å) [LiO₄, with angles of 102 and 116°]", "Ba": "12 O (6 at 2.86 and 6 at 3.04 Å) [BaO₁₂ cuboctahedron]", "Mn": "6 O at 2.17 Å [MnO₆ octahedron, angles 86 to 94°]", "V": "4 O (1 at 1.69 and 3 at 1.72 Å) [VO₄ tetrahedron]", "O1": "1 V at 1.69 Å, 1 Li at 2.00 Å and 3 Ba at 3.04 Å", "O2": "1 V at 1.72 Å, 1 Li at 1.96 Å, 1 Mn at 2.17 Å and 1 Ba at 2.86 Å"}, "shortest_distances_of_other_pairs_Å": {"Li–V": 3.04, "Li–Mn": 3.5, "Ba–V": 3.53, "Mn–V": 3.55, "Li–Ba": 3.58, "Ba–Mn": 3.64}, "lowest_mixture_of_other_formulas": [{"formula": "BaMn2V2O8", "space_group": "I4_1/acd", "share_of_atoms": 0.464, "formation_energy_eV_per_atom": -2.586, "structure_is_from": "the Materials Project"}, {"formula": "Li3VO4", "space_group": "Pmn2_1", "share_of_atoms": 0.381, "formation_energy_eV_per_atom": -2.5, "structure_is_from": "the Materials Project"}, {"formula": "Ba3V2O8", "space_group": "R-3m", "share_of_atoms": 0.155, "formation_energy_eV_per_atom": -3.077, "structure_is_from": "the Materials Project"}], "energy_above_that_mixture_meV_per_atom": -2}, "measured": ["Measured at an unlisted temperature: a = 5.289 Å and c = 7.303 Å (Sanjeewa et al., Journal of Solid State Chemistry, 2015; COD 1561564). The relaxed volume is 1.3% smaller. In the measured cell, the relaxed fractional coordinates put every atom within 0.07 Å of its measured place.", "Measured: volume 12.64 Å³/atom (293 K, diffraction)."], "structure": {"cell": {"a": 5.264, "c": 7.277}, "sites": [["Li", "2d", "1/3", "2/3", 0.261], ["Ba", "1a", 0, 0, 0], ["Mn", "1b", 0, 0, 0.5], ["V", "2d", "1/3", "2/3", 0.7528], ["O", "2d", "1/3", "2/3", 0.9855], ["O", "6g", 0.0353, 0.3397, 0.6847]], "relaxed_in": "r²SCAN+U (U = 1.7 eV on Mn and 1 eV on V)", "before_relaxation": {"source": "a measured one from the Crystallography Open Database", "space_group": "P-3", "cell": {"a": 5.289, "c": 7.303}, "sites": [["Li", "2d", "1/3", "2/3", 0.27], ["Ba", "1a", 0, 0, 0], ["Mn", "1b", 0, 0, 0.5], ["V", "2d", "1/3", "2/3", 0.7536], ["O", "2d", "1/3", "2/3", 0.985], ["O", "6g", 0.0367, 0.34, 0.6852]]}}, "notes_on_the_results": {"notes": ["The lowest orders that were compared lie within 1 meV per magnetic atom of each other, so in this method the crystal would order only below about 10 K, if at all, unless other pairs of spins couple more strongly.", "Through its 4 O, Li shares edges with 3 Ba, and corners with 3 Mn and 4 V. Through its 12 O, Ba shares faces with 2 Mn, and edges with 6 Li, 6 Ba and 6 V. Through its 6 O, Mn shares faces with 2 Ba, and corners with 6 Li and 6 V. Through its 4 O, V shares edges with 3 Ba, and corners with 4 Li and 3 Mn.", "The relaxed crystal is itself among the listed phases, one from the Materials Project, and the Materials Project or the COD lists a sample in its space group.", "The magnetic order is undecided, since the lowest states are too close to rank with confidence.", "The gap depends on the order: in r²SCAN+U and on the same k-points, another state, with a net moment of 5.0 μB per formula unit, has a gap that is 0.14 eV narrower.", "Occupations of the d shells' natural orbitals, out of 1 for each spin, with U = 1.7 eV on Mn and 1 eV on V: Mn, majority 1.00, 0.99 × 2, 0.97 × 2 and minority 0.09 × 2, 0.03, 0.02 × 2; V, majority 0.36 × 2, 0.35, 0.30, 0.29 and minority 0.36, 0.35 × 2, 0.29, 0.28."]}, "run_times": {"relaxation_and_ground_state": ["r²SCAN+U single point, 4 runs (spin-polarised): from 7 s (14 atoms, 36 k-points, light settings) to 17 s (28 atoms, 32 k-points, light settings) on 4 vCPUs, summing to 47 s.", "r²SCAN+U single point, 5 runs (spin-polarised): from 8 s (28 atoms, 32 k-points, light settings) to 19 s (28 atoms, 144 k-points) on 16 vCPUs (AMD EPYC), summing to 55 s.", "r²SCAN+U relaxation (14 atoms, 72 k-points, spin-polarised, 6 steps): 12 s on 16 vCPUs (AMD EPYC).", "r²SCAN+U single point with band energies, 2 runs (28 atoms, 144 k-points, spin-polarised): 33 s (bands at 23 k-points) and 2.1 min (bands at 114 k-points) on 16 vCPUs.", "Together these used 63 vCPU-minutes."]}}